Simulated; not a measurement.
{"formula": "IrSbS", "space_group": "P2_13", "property": "effective masses", "method": {"name": "r²SCAN without spin–orbit coupling or phonons, as the bare bands' conductivity masses, averaged over each edge's carriers at 300 K", "program": "The DFT code and BoltzTraP2 26.3.1", "known_error": "In our tests against HSE06 with spin–orbit coupling, r²SCAN's mean masses were 8% off for the electrons of 12 semiconductors and 13% off for the holes of nine, which were mostly too light."}, "notes": ["The distance to the next band is the least at one k-point, among the states within 0.1 eV of the edge.", "Spin–orbit coupling on its heavy atoms can change the masses markedly.", "Coordinates of k are in the reciprocal axes of the conventional cell.", "The remaining notes are on the crystal's structure and ground state.", "The gap in r²SCAN is typically 20 to 30% too narrow, by our tests.", "With spin–orbit coupling a gap in r²SCAN is usually too narrow, so it needn't be nearer the real one than the gap without."], "values": {"electron_mass_mₑ": 1.6, "electron_density_of_states_mass_mₑ": 6.9, "effective_density_of_conduction_states_at_300_K_per_cm3": 4.6e+20, "conduction_bottom_at": "near k = (0.2, 0.2, 0)", "distance_to_the_next_conduction_band_eV": 0.0, "hole_mass_mₑ": 0.55, "hole_density_of_states_mass_mₑ": 2.9, "effective_density_of_valence_states_at_300_K_per_cm3": 1.2e+20, "valence_top_at": "near k = (0.4, 0, 0.33)", "distance_to_the_next_valence_band_eV": 0.05}, "structure": {"cell": {"a": 6.073}, "sites": [["Ir", "4a", 0.0118, 0.0118, 0.0118], ["Sb", "4a", 0.3779, 0.3779, 0.3779], ["S", "4a", 0.6165, 0.6165, 0.6165]], "relaxed_in": "r²SCAN", "starting_structure": "a calculated one from the Materials Project"}, "ground_state": {"method": "r²SCAN", "program": "dft", "energy_above_hull_meV_per_atom": 0, "magnetic_order": "none"}, "run_times": {"this_property": ["r²SCAN single point with band energies, 2 runs (12 atoms, 54 k-points): 7 s (bands at 2 k-points) and 18 s (bands at 22 k-points) on 4 vCPUs (AMD EPYC).", "r²SCAN single point with band energies, 5 runs (12 atoms, 54 k-points): from 17 s (bands at 139 k-points) to 44 s (bands at 255 k-points) on 16 vCPUs, summing to 2.6 min.", "BoltzTraP2, band interpolation and Boltzmann transport (12 atoms, 8 bands, 619 irreducible k-points): 17 s on 4 vCPUs (AMD EPYC).", "Together these used 45 vCPU-minutes."]}}